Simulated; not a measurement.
{"formula": "CdCr2Se4", "space_group": "Fd-3m", "property": "the band gap in the modified Becke–Johnson potential, a semilocal stand-in for a hybrid", "method": {"name": "the mBJ potential, starting from the crystal as relaxed in r²SCAN", "program": "VASP 6.6.1", "run_in": "mBJ", "in_general": "Tran and Blaha's potential (2009) is made for gaps. It is self-consistent on the ground state's structure and magnetic order, without spin–orbit coupling. In our tests against measured gaps, it erred by 0.2 eV without bias for 29 common s–p semiconductors, where r²SCAN was 0.55 too low. mBJ averaged 0.7 too low for wide-gap insulators, 0.4 for empty d shells and 1.3 for copper(I). Open d shells can be far off. VASP gives the potential and its levels, and our own scripts find the band edges.", "caveats": ["The authors of mBJ fitted its two parameters to the measured band gaps of 23 solids, and this crystal may have been among them."]}, "structure": {"origin_choice": 2, "cell": {"a": 10.81}, "sites": [["Cd", "8a", 0.125, 0.125, 0.125], ["Cr", "16d", 0.5, 0.5, 0.5], ["Se", "32e", 0.2646, 0.2646, 0.2646]], "relaxed_in": "r²SCAN", "starting_structure": "a measured one from the Crystallography Open Database"}, "values": {"band_gap_in_mBJ_in_eV": 1.18, "excess_of_the_least_direct_gap_over_the_band_gap_in_mBJ_in_eV": 0.06}, "notes_on_the_results": {"notes": ["Band gap in mBJ, by VASP, on the structure and in the magnetic order that r²SCAN gave: 1.18 eV, from the top of the valence bands at Γ in the majority spin to the bottom of the conduction bands at Γ in the other. The least direct gap within one spin is 1.24 eV, at Γ.", "The potential's strength c, which follows from the cell's mean of |∇ρ|/ρ, is 1.26. Becke and Johnson's own potential has c = 1.", "Band gap in r²SCAN itself, by our DFT code in the ground state: 0.88 eV, indirect, from Γ to a point near k = (0.86, 0, 0). Here k is in the reciprocal axes of the conventional cell.", "Moments within atomic spheres in mBJ: Cr 2.72 μB (r²SCAN has 2.96)."]}, "run_times": {"this_calculation": ["VASP, mBJ ground state and band-edge search, including its r²SCAN start (14 atoms, 4×4×4 k-mesh, spin-polarised): 12 min on 16 vCPUs (AMD EPYC)."]}}